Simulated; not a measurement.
{"formula": "MgAlBO4", "space_group": "Pnma", "property": "Seebeck coefficient against doping and temperature", "of": {"carriers": "electrons"}, "method": {"name": "Boltzmann equation at a constant relaxation time, on HSE06's bands with spin–orbit coupling, as our own script fitted them to its levels and r²SCAN's", "program": "The DFT code and BoltzTraP2 26.3.1", "known_error": "In our only tests with gaps over 1 eV in r²SCAN, on three oxides and TiCoSb, whose gaps reach 2.2 eV, it fell short of all 14 measured coefficients, typically by a third. Our checks add no k-points between the lines that a note describes, so a value can occasionally be off by several times what they show, above all where many bands cross near an edge, as in a supercell."}, "notes": ["Each mass is that of one parabolic band with as many electrons and the same conductivity or Seebeck coefficient.", "The values without an axis are for grains of all orientations side by side.", "While one sign of carrier conducts, the coefficient depends on how the relaxation time changes with energy, and not on its length. The second set of values has scattering in proportion to the density of states, which in doped crystals missed measurements by more, nearly always falling short, and sometimes had the wrong sign.", "The highest power factor is sought among the dopings of 10¹⁷ to 10²¹ per cm³ that give the coefficient the carriers' own sign, and leave the Fermi level within 0.5 eV of the gap.", "Doping only moves the Fermi level in the static crystal's bands, which is crude at 10²¹ per cm³. Phonon drag and polarons are left out, and whether the crystal can be so doped or so heated isn't calculated.", "The remaining notes are on the crystal's structure and ground state.", "The gap in r²SCAN is typically 20 to 30% too narrow, by our tests."], "values": {"net_doping_per_cm3": [1e+18, 1e+19, 1e+20, 1e+21], "seebeck_coefficient_microvolt_per_K": {"300 K": [-394, -204, -64, null], "600 K": [-484, -289, -117, null], "900 K": [-538, -341, -159, null]}, "seebeck_coefficient_with_scattering_by_density_of_states_microvolt_per_K": {"300 K": [-350, -164, -41, null], "600 K": [-437, -244, -82, null], "900 K": [-489, -293, -116, null]}, "seebeck_coefficient_by_axis_microvolt_per_K": {"a": {"300 K": [null, null, -64, null], "600 K": [-484, -289, -117, null], "900 K": [-538, -341, -158, null]}, "b": {"300 K": [null, -204, -64, null], "600 K": [-484, -289, -118, null], "900 K": [-538, -342, -159, null]}, "c": {"300 K": [-394, -204, -64, null], "600 K": [-484, -289, -117, null], "900 K": [-537, -341, -158, null]}}, "conductivity_over_relaxation_time_1e18_per_ohm_m_s": {"300 K": [0.06, 0.6, 5.7, null], "600 K": [0.059, 0.58, 5.7, null], "900 K": [0.057, 0.57, 5.5, null]}, "conductivity_over_relaxation_time_by_axis_1e18_per_ohm_m_s": {"a": {"300 K": [null, null, 6.0, null], "600 K": [0.061, 0.6, 5.9, null], "900 K": [0.059, 0.59, 5.7, null]}, "b": {"300 K": [null, 0.63, 6.1, null], "600 K": [0.062, 0.62, 6.0, null], "900 K": [0.06, 0.6, 5.9, null]}, "c": {"300 K": [0.055, 0.55, 5.2, null], "600 K": [0.054, 0.53, 5.2, null], "900 K": [0.052, 0.52, 5.0, null]}}, "fermi_level_above_the_conduction_band_bottom_eV": {"300 K": [-0.05, 0.02, 0.16, null], "600 K": [-0.16, -0.04, 0.15, null], "900 K": [-0.29, -0.11, 0.12, null]}, "conductivity_mass_in_electron_masses": {"300 K": [0.47, 0.47, 0.49, null], "600 K": [0.48, 0.48, 0.5, null], "900 K": [0.49, 0.49, 0.51, null]}, "seebeck_mass_in_electron_masses": {"300 K": [0.46, 0.46, 0.47, null], "600 K": [0.47, 0.47, 0.47, null], "900 K": [0.47, 0.47, 0.48, null]}, "highest_power_factor_over_relaxation_time_1e10_W_per_m_K2_s": {"300 K": 2.8, "600 K": 7.9, "900 K": 14}, "doping_at_that_power_factor_per_cm3": {"300 K": 3e+19, "600 K": 8e+19, "900 K": 1e+20}, "seebeck_coefficient_at_that_power_factor_microvolt_per_K": {"300 K": -132, "600 K": -132, "900 K": -135}, "gap_of_these_bands_eV": 8.25}, "structure": {"cell": {"a": 9.867, "b": 5.673, "c": 4.325}, "sites": [["Mg", "4c", 0.2243, 0.25, 0.4858], ["Al", "4a", 0, 0, 0], ["B", "4c", 0.4128, 0.25, 0.9086], ["O", "4c", 0.056, 0.25, 0.756], ["O", "4c", 0.4193, 0.25, 0.2404], ["O", "8d", 0.1489, 0.5387, 0.2649]], "relaxed_in": "r²SCAN", "starting_structure": "a measured one from the Crystallography Open Database"}, "ground_state": {"method": "r²SCAN", "program": "dft", "energy_above_hull_meV_per_atom": 0, "magnetic_order": "none"}, "notes_on_the_results": {"notes": ["The bands are r²SCAN's, corrected by a fit to HSE06's own levels at 38 k-points. Near the edges the fit misses a point that is left out of it by about 3 meV, on average.", "The bands have a gap of 8.25 eV, against a gap of 7.16 eV in r²SCAN with spin–orbit coupling.", "Within 0.3 eV of their bottom, the conduction bands have minima at Γ (one valley).", "The sums count the calculated bands' states within 1.2 eV of the band edges, with BoltzTraP2's limit on the Fermi function's argument (fd._FD_XMAX) set to 60. For the second set, our script finds the mean squared velocity at each energy in bins of 0.005 meV, on up to eight randomly shifted k-meshes.", "BoltzTraP2 interpolated the bands from 440 k-points that symmetry leaves distinct, and misses further points near the edges by about 1 meV. The crystal's lattice planes lie up to 9.9 Å apart, so each k-point near a band edge was put on a line of 12 across the zone, at right angles to those planes. As a check, the sums were repeated with lines of half as many, and with a Fourier series that is smoother from one line to the next, each time with other random shifts. That changes the given tables of Seebeck coefficients and conductivities by 5% or less, with a coefficient's size taken as at least 86 μV/K and at most 500. Any that it changes by over 5%, or doesn't give, is null, as is an axis's coefficient wherever its conductivity is. So is any mass or power factor that rests on one, or itself changes by over 10%, or whose best doping isn't settled.", "A Seebeck coefficient is also null where the Fermi level would lie over 0.5 eV beyond the gap, which wasn't calculated."]}, "run_times": {"this_property": ["r²SCAN+SOC single point with band energies, 5 runs (28 atoms, 40 k-points): from 14 s (bands at 8 k-points) to 32 s (bands at 94 k-points) on 16 vCPUs (AMD EPYC), summing to 1.9 min.", "Gaussian-process model of a hybrid's correction to the bands, 3 runs: 1 to 2 s each on 4 vCPUs, summing to 4 s.", "HSE06+SOC single point with band energies, 3 runs (28 atoms, 18 k-points, light settings): from 78 s (bands at 9 k-points) to 94 s (bands at 12 k-points) on 16 vCPUs (AMD EPYC), summing to 4.3 min.", "r²SCAN+SOC single point with band energies, 3 runs (28 atoms, 40 k-points, bands at 96 k-points): 47 to 96 s each on 16 vCPUs (Intel Xeon), summing to 3.9 min.", "BoltzTraP2, band interpolation and Boltzmann transport, 3 runs (28 atoms, 18 bands): from 35 s (440 irreducible k-points) to 41 s (282 irreducible k-points) on 4 vCPUs (AMD EPYC), summing to 1.9 min.", "BoltzTraP2, band interpolation and search for valleys (28 atoms, 18 bands, 158 irreducible k-points): 3 s on 4 vCPUs (AMD EPYC).", "Together these used 2.8 vCPU-hours."]}}